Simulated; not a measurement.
{"series": "The structure and bands of amorphous In–Ga–Zn oxides in which Zn is 1/3 of the cations", "what_changes": "how much of the rest is Ga, in place of In, and the rate of cooling where the members' names differ in it", "about": "These values are gathered from the members' own records, and the series may have further members that aren't given here. A pair of members is compared in the methods that have both. The methods disagree on it if two put it in opposite orders, each by more than any stated margin, and it's otherwise too close to tell if one is within that margin. Signs are counted likewise. A percentage is null where the mean size is within the margin. Agreement between methods doesn't show that they're right.", "quantities": [{"quantity": "gap, in eV", "methods_and_checks": ["Plane-wave PAW calculations in the DFT code, on periodic amorphous cells of about 72 metal atoms, which a learned potential quenched and r²SCAN relaxed. The other methods are single points there, and the nuclei are at rest. DD-PBE0 has 1/ε∞ of exact exchange, and HISS is a double range-separated hybrid. DD-RSH-CAM has Thomas and Fermi's range here, counting the d shells, which isn't fitted to ε(q) as the published method's is. Each value is from six to eight cells, which the methods share, so they can agree on a difference that is only the cells' scatter. Cells that began to crystallise were dropped, and r²SCAN aged the rest by keeping the lower forms that passing defects set off. Real films are sputtered or grown, and not quenched. The gap is from the highest filled level to the lowest empty one. The former is a localised tail state, so it isn't a Tauc gap. Before any ageing, eight cells of InGaZnO₄ that were three times as large had mean gaps at Γ 11 ± 4% narrower in r²SCAN and 7 ± 2% in HSE06 than eight of this size (with standard errors). So the gap isn't converged in size, probably since a larger cell holds a deeper tail state. Against measured films, r²SCAN's densities of InGaZnO₄, In₂O₃ and Ga₂O₃ were 2.3% off and the peaks of six bond lengths 0.9% (root mean squares), within our bars of 5 and 2%. Ten measured gaps, of eight compositions from In:Ga:Zn 1:0:1 to Ga₂O₃, were compared with the nearest of ours. On average HSE06's were 21% too narrow, which misses our bar of 15%, r²SCAN's 56%, TASK's 25% and those of G₀W₀ on r²SCAN 6%, while HISS's were 8% too wide, DD-PBE0's 9% and DD-RSH-CAM's 34%. A measured gap is an extrapolated onset, which leaves out the tail states that set these. HSE06's changes with composition were off by 18% of the measured changes (0.14 eV), within our bar of 50%. With no bar set, for InGaZnO₄ and Ga₂O₃ the root of DD-PBE0's ε∞ was 3 to 5% under the refractive index at 620 to 980 nm, and that ε∞ with the ions' part was 1 and 10% over the static permittivity. The masses and edges weren't checked."], "members": [{"member": "In:Ga:Zn = 2:0:1, cooled at 30 K/ps", "note": "r²SCAN's standard error over 8 cells is 0.03. The two DD hybrids take 1/ε∞ = 0.246.", "r²SCAN": 0.86, "TASK": 1.71, "HSE06": 1.9, "HISS": 2.78, "DD-PBE0": 2.55, "DD-RSH-CAM": 3.34, "G₀W₀ on r²SCAN": 2.17}, {"member": "In:Ga:Zn = 5:1:3, cooled at 10 K/ps", "note": "r²SCAN's standard error over 6 cells is 0.04. The two DD hybrids take 1/ε∞ = 0.255.", "r²SCAN": 1.08, "TASK": 1.99, "HSE06": 2.14, "HISS": 3.05, "DD-PBE0": 2.88, "DD-RSH-CAM": 3.64, "G₀W₀ on r²SCAN": 2.42}, {"member": "In:Ga:Zn = 3:1:2, cooled at 10 K/ps", "note": "r²SCAN's standard error over 7 cells is 0.03. The two DD hybrids take 1/ε∞ = 0.26.", "r²SCAN": 1.11, "TASK": 2.02, "HSE06": 2.19, "HISS": 3.1, "DD-PBE0": 2.98, "DD-RSH-CAM": 3.78, "G₀W₀ on r²SCAN": 2.52}, {"member": "In:Ga:Zn = 4:2:3, cooled at 10 K/ps", "note": "r²SCAN's standard error over 6 cells is 0.04. The two DD hybrids take 1/ε∞ = 0.267.", "r²SCAN": 1.12, "TASK": 2.06, "HSE06": 2.21, "HISS": 3.14, "DD-PBE0": 3.07, "DD-RSH-CAM": 3.87, "G₀W₀ on r²SCAN": 2.56}, {"member": "In:Ga:Zn = 1:1:1, cooled at 10 K/ps", "note": "r²SCAN's standard error over 8 cells is 0.04. The two DD hybrids take 1/ε∞ = 0.276.", "r²SCAN": 1.37, "TASK": 2.33, "HSE06": 2.49, "HISS": 3.39, "DD-PBE0": 3.43, "DD-RSH-CAM": 4.22, "G₀W₀ on r²SCAN": 2.95}, {"member": "In:Ga:Zn = 1:3:2, cooled at 10 K/ps", "note": "r²SCAN's standard error over 8 cells is 0.03. The two DD hybrids take 1/ε∞ = 0.294.", "r²SCAN": 1.67, "TASK": 2.71, "HSE06": 2.83, "HISS": 3.77, "DD-PBE0": 3.97, "DD-RSH-CAM": 4.75, "G₀W₀ on r²SCAN": 3.39}, {"member": "In:Ga:Zn = 0:2:1, cooled at 10 K/ps", "note": "r²SCAN's standard error over 8 cells is 0.08. The two DD hybrids take 1/ε∞ = 0.313.", "r²SCAN": 1.87, "TASK": 2.99, "HSE06": 3.1, "HISS": 4.05, "DD-PBE0": 4.44, "DD-RSH-CAM": 5.25, "G₀W₀ on r²SCAN": 3.84}], "agreement": {"margin": 0.1, "all methods": {"on_each_member's_sign": {"agree": 7, "disagree": 0}, "on_each_pair's_order": {"agree": 18, "disagree": 0, "too_close_to_tell": 3}}, "TASK against r²SCAN": {"on_each_member's_sign": {"agree": 7, "disagree": 0}, "on_each_pair's_order": {"agree": 18, "disagree": 0, "too_close_to_tell": 3}, "mean_difference": 0.961, "mean_absolute_difference_as_percent_of_the_mean_size": 74.1, "mean_absolute_difference_in_changes_between_members_as_percent_of_their_mean_size": 25.1}, "HSE06 against r²SCAN": {"on_each_member's_sign": {"agree": 7, "disagree": 0}, "on_each_pair's_order": {"agree": 18, "disagree": 0, "too_close_to_tell": 3}, "mean_difference": 1.11, "mean_absolute_difference_as_percent_of_the_mean_size": 85.7, "mean_absolute_difference_in_changes_between_members_as_percent_of_their_mean_size": 18.1}, "HISS against r²SCAN": {"on_each_member's_sign": {"agree": 7, "disagree": 0}, "on_each_pair's_order": {"agree": 18, "disagree": 0, "too_close_to_tell": 3}, "mean_difference": 2.03, "mean_absolute_difference_as_percent_of_the_mean_size": 156.4, "mean_absolute_difference_in_changes_between_members_as_percent_of_their_mean_size": 23.9}, "DD-PBE0 against r²SCAN": {"on_each_member's_sign": {"agree": 7, "disagree": 0}, "on_each_pair's_order": {"agree": 18, "disagree": 0, "too_close_to_tell": 3}, "mean_difference": 2.03, "mean_absolute_difference_as_percent_of_the_mean_size": 156.8, "mean_absolute_difference_in_changes_between_members_as_percent_of_their_mean_size": 85.7}, "DD-RSH-CAM against r²SCAN": {"on_each_member's_sign": {"agree": 7, "disagree": 0}, "on_each_pair's_order": {"agree": 18, "disagree": 0, "too_close_to_tell": 3}, "mean_difference": 2.82, "mean_absolute_difference_as_percent_of_the_mean_size": 217.7, "mean_absolute_difference_in_changes_between_members_as_percent_of_their_mean_size": 87.7}, "G₀W₀ on r²SCAN against r²SCAN": {"on_each_member's_sign": {"agree": 7, "disagree": 0}, "on_each_pair's_order": {"agree": 18, "disagree": 0, "too_close_to_tell": 3}, "mean_difference": 1.54, "mean_absolute_difference_as_percent_of_the_mean_size": 118.6, "mean_absolute_difference_in_changes_between_members_as_percent_of_their_mean_size": 65.1}}}, {"quantity": "valence edge against a reference at the O atoms, in eV", "methods_and_checks": ["Plane-wave PAW calculations in the DFT code, on periodic amorphous cells of about 72 metal atoms, which a learned potential quenched and r²SCAN relaxed. The other methods are single points there, and the nuclei are at rest. DD-PBE0 has 1/ε∞ of exact exchange, and HISS is a double range-separated hybrid. DD-RSH-CAM has Thomas and Fermi's range here, counting the d shells, which isn't fitted to ε(q) as the published method's is. Each value is from six to eight cells, which the methods share, so they can agree on a difference that is only the cells' scatter. Cells that began to crystallise were dropped, and r²SCAN aged the rest by keeping the lower forms that passing defects set off. Real films are sputtered or grown, and not quenched. An edge's zero is the electrostatic potential within 0.5 Å of the O nuclei, less the free atom's, as a mean. It depends on the PAW datasets, so only changes between films in one method mean anything. Those aren't band offsets, since the zero moves with O's neighbours, as a core level does. Before any ageing, eight cells of InGaZnO₄ that were three times as large had mean gaps at Γ 11 ± 4% narrower in r²SCAN and 7 ± 2% in HSE06 than eight of this size (with standard errors). So the gap isn't converged in size, probably since a larger cell holds a deeper tail state."], "members": [{"member": "In:Ga:Zn = 2:0:1, cooled at 30 K/ps", "note": "r²SCAN's standard error over 8 cells is 0.03. The two DD hybrids take 1/ε∞ = 0.246.", "r²SCAN": -10.19, "TASK": -10.69, "HSE06": -11.0, "HISS": -12.01, "DD-PBE0": -11.38, "DD-RSH-CAM": -12.2}, {"member": "In:Ga:Zn = 5:1:3, cooled at 10 K/ps", "note": "r²SCAN's standard error over 6 cells is 0.03. The two DD hybrids take 1/ε∞ = 0.255.", "r²SCAN": -10.22, "TASK": -10.73, "HSE06": -11.02, "HISS": -12.05, "DD-PBE0": -11.47, "DD-RSH-CAM": -12.27}, {"member": "In:Ga:Zn = 3:1:2, cooled at 10 K/ps", "note": "r²SCAN's standard error over 7 cells is 0.02. The two DD hybrids take 1/ε∞ = 0.26.", "r²SCAN": -10.18, "TASK": -10.68, "HSE06": -11.0, "HISS": -12.02, "DD-PBE0": -11.48, "DD-RSH-CAM": -12.31}, {"member": "In:Ga:Zn = 4:2:3, cooled at 10 K/ps", "note": "r²SCAN's standard error over 6 cells is 0.04. The two DD hybrids take 1/ε∞ = 0.267.", "r²SCAN": -10.1, "TASK": -10.61, "HSE06": -10.92, "HISS": -11.96, "DD-PBE0": -11.45, "DD-RSH-CAM": -12.28}, {"member": "In:Ga:Zn = 1:1:1, cooled at 10 K/ps", "note": "r²SCAN's standard error over 8 cells is 0.03. The two DD hybrids take 1/ε∞ = 0.276.", "r²SCAN": -10.15, "TASK": -10.63, "HSE06": -10.97, "HISS": -11.97, "DD-PBE0": -11.57, "DD-RSH-CAM": -12.38}, {"member": "In:Ga:Zn = 1:3:2, cooled at 10 K/ps", "note": "r²SCAN's standard error over 8 cells is 0.03. The two DD hybrids take 1/ε∞ = 0.294.", "r²SCAN": -10.12, "TASK": -10.61, "HSE06": -10.96, "HISS": -11.97, "DD-PBE0": -11.69, "DD-RSH-CAM": -12.49}, {"member": "In:Ga:Zn = 0:2:1, cooled at 10 K/ps", "note": "r²SCAN's standard error over 8 cells is 0.08. The two DD hybrids take 1/ε∞ = 0.313.", "r²SCAN": -9.95, "TASK": -10.42, "HSE06": -10.82, "HISS": -11.83, "DD-PBE0": -11.7, "DD-RSH-CAM": -12.51}], "agreement": {"margin": 0.09, "all methods": {"on_each_member's_sign": {"agree": 7, "disagree": 0}, "on_each_pair's_order": {"agree": 0, "disagree": 7, "too_close_to_tell": 14}}, "TASK against r²SCAN": {"on_each_member's_sign": {"agree": 7, "disagree": 0}, "on_each_pair's_order": {"agree": 8, "disagree": 0, "too_close_to_tell": 13}, "mean_difference": -0.494, "mean_absolute_difference_as_percent_of_the_mean_size": 4.9, "mean_absolute_difference_in_changes_between_members_as_percent_of_their_mean_size": 18.1}, "HSE06 against r²SCAN": {"on_each_member's_sign": {"agree": 7, "disagree": 0}, "on_each_pair's_order": {"agree": 7, "disagree": 0, "too_close_to_tell": 14}, "mean_difference": -0.826, "mean_absolute_difference_as_percent_of_the_mean_size": 8.2, "mean_absolute_difference_in_changes_between_members_as_percent_of_their_mean_size": 25.7}, "HISS against r²SCAN": {"on_each_member's_sign": {"agree": 7, "disagree": 0}, "on_each_pair's_order": {"agree": 6, "disagree": 0, "too_close_to_tell": 15}, "mean_difference": -1.84, "mean_absolute_difference_as_percent_of_the_mean_size": 18.2, "mean_absolute_difference_in_changes_between_members_as_percent_of_their_mean_size": 26.7}, "DD-PBE0 against r²SCAN": {"on_each_member's_sign": {"agree": 7, "disagree": 0}, "on_each_pair's_order": {"agree": 0, "disagree": 6, "too_close_to_tell": 15}, "mean_difference": -1.4, "mean_absolute_difference_as_percent_of_the_mean_size": 13.9, "mean_absolute_difference_in_changes_between_members_as_percent_of_their_mean_size": 232.4}, "DD-RSH-CAM against r²SCAN": {"on_each_member's_sign": {"agree": 7, "disagree": 0}, "on_each_pair's_order": {"agree": 0, "disagree": 6, "too_close_to_tell": 15}, "mean_difference": -2.22, "mean_absolute_difference_as_percent_of_the_mean_size": 21.9, "mean_absolute_difference_in_changes_between_members_as_percent_of_their_mean_size": 227.6}}}, {"quantity": "conduction edge against a reference at the O atoms, in eV", "methods_and_checks": ["Plane-wave PAW calculations in the DFT code, on periodic amorphous cells of about 72 metal atoms, which a learned potential quenched and r²SCAN relaxed. The other methods are single points there, and the nuclei are at rest. DD-PBE0 has 1/ε∞ of exact exchange, and HISS is a double range-separated hybrid. DD-RSH-CAM has Thomas and Fermi's range here, counting the d shells, which isn't fitted to ε(q) as the published method's is. Each value is from six to eight cells, which the methods share, so they can agree on a difference that is only the cells' scatter. Cells that began to crystallise were dropped, and r²SCAN aged the rest by keeping the lower forms that passing defects set off. Real films are sputtered or grown, and not quenched. An edge's zero is the electrostatic potential within 0.5 Å of the O nuclei, less the free atom's, as a mean. It depends on the PAW datasets, so only changes between films in one method mean anything. Those aren't band offsets, since the zero moves with O's neighbours, as a core level does."], "members": [{"member": "In:Ga:Zn = 2:0:1, cooled at 30 K/ps", "note": "r²SCAN's standard error over 8 cells is 0.009. The two DD hybrids take 1/ε∞ = 0.246.", "r²SCAN": -9.34, "TASK": -8.98, "HSE06": -9.09, "HISS": -9.22, "DD-PBE0": -8.83, "DD-RSH-CAM": -8.87}, {"member": "In:Ga:Zn = 5:1:3, cooled at 10 K/ps", "note": "r²SCAN's standard error over 6 cells is 0.01. The two DD hybrids take 1/ε∞ = 0.255.", "r²SCAN": -9.14, "TASK": -8.74, "HSE06": -8.88, "HISS": -8.99, "DD-PBE0": -8.59, "DD-RSH-CAM": -8.62}, {"member": "In:Ga:Zn = 3:1:2, cooled at 10 K/ps", "note": "r²SCAN's standard error over 7 cells is 0.008. The two DD hybrids take 1/ε∞ = 0.26.", "r²SCAN": -9.07, "TASK": -8.67, "HSE06": -8.81, "HISS": -8.92, "DD-PBE0": -8.5, "DD-RSH-CAM": -8.54}, {"member": "In:Ga:Zn = 4:2:3, cooled at 10 K/ps", "note": "r²SCAN's standard error over 6 cells is 0.01. The two DD hybrids take 1/ε∞ = 0.267.", "r²SCAN": -8.98, "TASK": -8.55, "HSE06": -8.71, "HISS": -8.82, "DD-PBE0": -8.38, "DD-RSH-CAM": -8.42}, {"member": "In:Ga:Zn = 1:1:1, cooled at 10 K/ps", "note": "r²SCAN's standard error over 8 cells is 0.01. The two DD hybrids take 1/ε∞ = 0.276.", "r²SCAN": -8.77, "TASK": -8.3, "HSE06": -8.48, "HISS": -8.58, "DD-PBE0": -8.13, "DD-RSH-CAM": -8.16}, {"member": "In:Ga:Zn = 1:3:2, cooled at 10 K/ps", "note": "r²SCAN's standard error over 8 cells is 0.009. The two DD hybrids take 1/ε∞ = 0.294.", "r²SCAN": -8.45, "TASK": -7.89, "HSE06": -8.13, "HISS": -8.21, "DD-PBE0": -7.72, "DD-RSH-CAM": -7.74}, {"member": "In:Ga:Zn = 0:2:1, cooled at 10 K/ps", "note": "r²SCAN's standard error over 8 cells is 0.008. The two DD hybrids take 1/ε∞ = 0.313.", "r²SCAN": -8.08, "TASK": -7.42, "HSE06": -7.72, "HISS": -7.78, "DD-PBE0": -7.26, "DD-RSH-CAM": -7.26}], "agreement": {"margin": 0.03, "all methods": {"on_each_member's_sign": {"agree": 7, "disagree": 0}, "on_each_pair's_order": {"agree": 21, "disagree": 0}}, "TASK against r²SCAN": {"on_each_member's_sign": {"agree": 7, "disagree": 0}, "on_each_pair's_order": {"agree": 21, "disagree": 0}, "mean_difference": 0.469, "mean_absolute_difference_as_percent_of_the_mean_size": 5.3, "mean_absolute_difference_in_changes_between_members_as_percent_of_their_mean_size": 23.6}, "HSE06 against r²SCAN": {"on_each_member's_sign": {"agree": 7, "disagree": 0}, "on_each_pair's_order": {"agree": 21, "disagree": 0}, "mean_difference": 0.287, "mean_absolute_difference_as_percent_of_the_mean_size": 3.3, "mean_absolute_difference_in_changes_between_members_as_percent_of_their_mean_size": 8.8}, "HISS against r²SCAN": {"on_each_member's_sign": {"agree": 7, "disagree": 0}, "on_each_pair's_order": {"agree": 21, "disagree": 0}, "mean_difference": 0.187, "mean_absolute_difference_as_percent_of_the_mean_size": 2.1, "mean_absolute_difference_in_changes_between_members_as_percent_of_their_mean_size": 13.9}, "DD-PBE0 against r²SCAN": {"on_each_member's_sign": {"agree": 7, "disagree": 0}, "on_each_pair's_order": {"agree": 21, "disagree": 0}, "mean_difference": 0.631, "mean_absolute_difference_as_percent_of_the_mean_size": 7.1, "mean_absolute_difference_in_changes_between_members_as_percent_of_their_mean_size": 24.9}, "DD-RSH-CAM against r²SCAN": {"on_each_member's_sign": {"agree": 7, "disagree": 0}, "on_each_pair's_order": {"agree": 21, "disagree": 0}, "mean_difference": 0.603, "mean_absolute_difference_as_percent_of_the_mean_size": 6.8, "mean_absolute_difference_in_changes_between_members_as_percent_of_their_mean_size": 27.7}}}, {"quantity": "electron's effective mass, in m₀", "methods_and_checks": ["Plane-wave PAW calculations in the DFT code, on periodic amorphous cells of about 72 metal atoms, which a learned potential quenched and r²SCAN relaxed. The other methods are single points there, and the nuclei are at rest. Each value is from six to eight cells, which the methods share, so they can agree on a difference that is only the cells' scatter. Cells that began to crystallise were dropped, and r²SCAN aged the rest by keeping the lower forms that passing defects set off. Real films are sputtered or grown, and not quenched. The mass is the mean of three at the conduction band's minimum, with no carriers."], "members": [{"member": "In:Ga:Zn = 2:0:1, cooled at 30 K/ps", "note": "r²SCAN's standard error over 8 cells is 0.001.", "r²SCAN": 0.191, "TASK": 0.246, "HSE06": 0.221}, {"member": "In:Ga:Zn = 5:1:3, cooled at 10 K/ps", "note": "r²SCAN's standard error over 6 cells is 0.002.", "r²SCAN": 0.205, "TASK": 0.258, "HSE06": 0.233}, {"member": "In:Ga:Zn = 3:1:2, cooled at 10 K/ps", "note": "r²SCAN's standard error over 7 cells is 0.002.", "r²SCAN": 0.213, "TASK": 0.268, "HSE06": 0.241}, {"member": "In:Ga:Zn = 4:2:3, cooled at 10 K/ps", "note": "r²SCAN's standard error over 6 cells is 0.002.", "r²SCAN": 0.22, "TASK": 0.277, "HSE06": 0.248}, {"member": "In:Ga:Zn = 1:1:1, cooled at 10 K/ps", "note": "r²SCAN's standard error over 8 cells is 0.001.", "r²SCAN": 0.235, "TASK": 0.292, "HSE06": 0.261}, {"member": "In:Ga:Zn = 1:3:2, cooled at 10 K/ps", "note": "r²SCAN's standard error over 8 cells is 0.002.", "r²SCAN": 0.258, "TASK": 0.315, "HSE06": 0.281}, {"member": "In:Ga:Zn = 0:2:1, cooled at 10 K/ps", "note": "r²SCAN's standard error over 8 cells is 0.002.", "r²SCAN": 0.282, "TASK": 0.337, "HSE06": 0.303}], "agreement": {"margin": 0.004, "all methods": {"on_each_member's_sign": {"agree": 7, "disagree": 0}, "on_each_pair's_order": {"agree": 21, "disagree": 0}}, "TASK against r²SCAN": {"on_each_member's_sign": {"agree": 7, "disagree": 0}, "on_each_pair's_order": {"agree": 21, "disagree": 0}, "mean_difference": 0.0556, "mean_absolute_difference_as_percent_of_the_mean_size": 24.3, "mean_absolute_difference_in_changes_between_members_as_percent_of_their_mean_size": 4.5}, "HSE06 against r²SCAN": {"on_each_member's_sign": {"agree": 7, "disagree": 0}, "on_each_pair's_order": {"agree": 21, "disagree": 0}, "mean_difference": 0.0263, "mean_absolute_difference_as_percent_of_the_mean_size": 11.5, "mean_absolute_difference_in_changes_between_members_as_percent_of_their_mean_size": 9.7}}}, {"quantity": "optical permittivity ε∞", "methods_and_checks": ["Plane-wave PAW calculations in the DFT code, on periodic amorphous cells of about 72 metal atoms, which a learned potential quenched and r²SCAN relaxed. The other methods are single points there, and the nuclei are at rest. Each value is from six to eight cells, which the methods share, so they can agree on a difference that is only the cells' scatter. Cells that began to crystallise were dropped, and r²SCAN aged the rest by keeping the lower forms that passing defects set off. Real films are sputtered or grown, and not quenched. DD-PBE0's share of exact exchange is here 1.11 over r²SCAN's ε∞ of the cell."], "members": [{"member": "In:Ga:Zn = 2:0:1, cooled at 30 K/ps", "note": "r²SCAN's standard error over 8 cells is 0.01.", "r²SCAN": 4.54, "DD-PBE0": 4.06}, {"member": "In:Ga:Zn = 5:1:3, cooled at 10 K/ps", "note": "r²SCAN's standard error over 6 cells is 0.02.", "r²SCAN": 4.36, "DD-PBE0": 3.92}, {"member": "In:Ga:Zn = 3:1:2, cooled at 10 K/ps", "note": "r²SCAN's standard error over 7 cells is 0.02.", "r²SCAN": 4.28, "DD-PBE0": 3.85}, {"member": "In:Ga:Zn = 4:2:3, cooled at 10 K/ps", "note": "r²SCAN's standard error over 6 cells is 0.02.", "r²SCAN": 4.18, "DD-PBE0": 3.75}, {"member": "In:Ga:Zn = 1:1:1, cooled at 10 K/ps", "note": "r²SCAN's standard error over 8 cells is 0.02.", "r²SCAN": 4.03, "DD-PBE0": 3.62}, {"member": "In:Ga:Zn = 1:3:2, cooled at 10 K/ps", "note": "r²SCAN's standard error over 8 cells is 0.02.", "r²SCAN": 3.79, "DD-PBE0": 3.4}, {"member": "In:Ga:Zn = 0:2:1, cooled at 10 K/ps", "note": "r²SCAN's standard error over 8 cells is 0.02.", "r²SCAN": 3.55, "DD-PBE0": 3.19}], "agreement": {"margin": 0.05, "DD-PBE0 against r²SCAN": {"on_each_member's_sign": {"agree": 7, "disagree": 0}, "on_each_pair's_order": {"agree": 21, "disagree": 0}, "mean_difference": -0.42, "mean_absolute_difference_as_percent_of_the_mean_size": 10.2, "mean_absolute_difference_in_changes_between_members_as_percent_of_their_mean_size": 11.0}}}, {"quantity": "ions' part of the static permittivity", "methods_and_checks": ["Plane-wave PAW calculations in the DFT code, on periodic amorphous cells of about 72 metal atoms, which a learned potential quenched and r²SCAN relaxed. The other methods are single points there, and the nuclei are at rest. Each value is from six to eight cells, which the methods share, so they can agree on a difference that is only the cells' scatter. Cells that began to crystallise were dropped, and r²SCAN aged the rest by keeping the lower forms that passing defects set off. Real films are sputtered or grown, and not quenched. The ions' part is harmonic and at fixed strain, and one soft mode can raise it greatly, so a film's is its cells' median."], "members": [{"member": "In:Ga:Zn = 2:0:1, cooled at 30 K/ps", "note": "r²SCAN's standard error over 8 cells is 0.2.", "r²SCAN": 10.2}, {"member": "In:Ga:Zn = 5:1:3, cooled at 10 K/ps", "note": "r²SCAN's standard error over 6 cells is 0.3.", "r²SCAN": 10.4}, {"member": "In:Ga:Zn = 3:1:2, cooled at 10 K/ps", "note": "r²SCAN's standard error over 7 cells is 0.6.", "r²SCAN": 10.0}, {"member": "In:Ga:Zn = 4:2:3, cooled at 10 K/ps", "note": "r²SCAN's standard error over 6 cells is 0.3.", "r²SCAN": 9.4}, {"member": "In:Ga:Zn = 1:1:1, cooled at 10 K/ps", "note": "r²SCAN's standard error over 8 cells is 0.3.", "r²SCAN": 9.5}, {"member": "In:Ga:Zn = 1:3:2, cooled at 10 K/ps", "note": "r²SCAN's standard error over 8 cells is 0.4.", "r²SCAN": 7.9}, {"member": "In:Ga:Zn = 0:2:1, cooled at 10 K/ps", "note": "r²SCAN's standard error over 8 cells is 0.2.", "r²SCAN": 7.2}]}, {"quantity": "density, in g/cm³", "methods_and_checks": ["Plane-wave PAW calculations in the DFT code, on periodic amorphous cells of about 72 metal atoms, which a learned potential quenched and r²SCAN relaxed. The other methods are single points there, and the nuclei are at rest. Each value is from six to eight cells, which the methods share, so they can agree on a difference that is only the cells' scatter. Cells that began to crystallise were dropped, and r²SCAN aged the rest by keeping the lower forms that passing defects set off. Real films are sputtered or grown, and not quenched."], "members": [{"member": "In:Ga:Zn = 2:0:1, cooled at 30 K/ps", "note": "r²SCAN's standard error over 8 cells is 0.02.", "r²SCAN": 6.48}, {"member": "In:Ga:Zn = 5:1:3, cooled at 10 K/ps", "note": "r²SCAN's standard error over 6 cells is 0.03.", "r²SCAN": 6.31}, {"member": "In:Ga:Zn = 3:1:2, cooled at 10 K/ps", "note": "r²SCAN's standard error over 7 cells is 0.04.", "r²SCAN": 6.19}, {"member": "In:Ga:Zn = 4:2:3, cooled at 10 K/ps", "note": "r²SCAN's standard error over 6 cells is 0.04.", "r²SCAN": 6.04}, {"member": "In:Ga:Zn = 1:1:1, cooled at 10 K/ps", "note": "r²SCAN's standard error over 8 cells is 0.03.", "r²SCAN": 5.84}, {"member": "In:Ga:Zn = 1:3:2, cooled at 10 K/ps", "note": "r²SCAN's standard error over 8 cells is 0.03.", "r²SCAN": 5.48}, {"member": "In:Ga:Zn = 0:2:1, cooled at 10 K/ps", "note": "r²SCAN's standard error over 8 cells is 0.03.", "r²SCAN": 5.08}]}, {"quantity": "mean In–O bond, in Å", "methods_and_checks": ["Plane-wave PAW calculations in the DFT code, on periodic amorphous cells of about 72 metal atoms, which a learned potential quenched and r²SCAN relaxed. The other methods are single points there, and the nuclei are at rest. Each value is from six to eight cells, which the methods share, so they can agree on a difference that is only the cells' scatter. Cells that began to crystallise were dropped, and r²SCAN aged the rest by keeping the lower forms that passing defects set off. Real films are sputtered or grown, and not quenched. A metal atom is bonded to each O within 2.65 Å for In, 2.4 for Ga and 2.5 for Zn."], "members": [{"member": "In:Ga:Zn = 2:0:1, cooled at 30 K/ps", "note": "r²SCAN's standard error over 8 cells is 0.001.", "r²SCAN": 2.179}, {"member": "In:Ga:Zn = 5:1:3, cooled at 10 K/ps", "note": "r²SCAN's standard error over 6 cells is 0.002.", "r²SCAN": 2.184}, {"member": "In:Ga:Zn = 3:1:2, cooled at 10 K/ps", "note": "r²SCAN's standard error over 7 cells is 0.004.", "r²SCAN": 2.181}, {"member": "In:Ga:Zn = 4:2:3, cooled at 10 K/ps", "note": "r²SCAN's standard error over 6 cells is 0.004.", "r²SCAN": 2.174}, {"member": "In:Ga:Zn = 1:1:1, cooled at 10 K/ps", "note": "r²SCAN's standard error over 8 cells is 0.003.", "r²SCAN": 2.178}, {"member": "In:Ga:Zn = 1:3:2, cooled at 10 K/ps", "note": "r²SCAN's standard error over 8 cells is 0.004.", "r²SCAN": 2.171}]}, {"quantity": "mean Zn–O bond, in Å", "methods_and_checks": ["Plane-wave PAW calculations in the DFT code, on periodic amorphous cells of about 72 metal atoms, which a learned potential quenched and r²SCAN relaxed. The other methods are single points there, and the nuclei are at rest. Each value is from six to eight cells, which the methods share, so they can agree on a difference that is only the cells' scatter. Cells that began to crystallise were dropped, and r²SCAN aged the rest by keeping the lower forms that passing defects set off. Real films are sputtered or grown, and not quenched. A metal atom is bonded to each O within 2.65 Å for In, 2.4 for Ga and 2.5 for Zn."], "members": [{"member": "In:Ga:Zn = 2:0:1, cooled at 30 K/ps", "note": "r²SCAN's standard error over 8 cells is 0.004.", "r²SCAN": 2.013}, {"member": "In:Ga:Zn = 5:1:3, cooled at 10 K/ps", "note": "r²SCAN's standard error over 6 cells is 0.003.", "r²SCAN": 2.014}, {"member": "In:Ga:Zn = 3:1:2, cooled at 10 K/ps", "note": "r²SCAN's standard error over 7 cells is 0.005.", "r²SCAN": 2.011}, {"member": "In:Ga:Zn = 4:2:3, cooled at 10 K/ps", "note": "r²SCAN's standard error over 6 cells is 0.004.", "r²SCAN": 2.007}, {"member": "In:Ga:Zn = 1:1:1, cooled at 10 K/ps", "note": "r²SCAN's standard error over 8 cells is 0.006.", "r²SCAN": 2.019}, {"member": "In:Ga:Zn = 1:3:2, cooled at 10 K/ps", "note": "r²SCAN's standard error over 8 cells is 0.004.", "r²SCAN": 2.01}, {"member": "In:Ga:Zn = 0:2:1, cooled at 10 K/ps", "note": "r²SCAN's standard error over 8 cells is 0.007.", "r²SCAN": 2.002}]}, {"quantity": "mean number of bonds of In", "methods_and_checks": ["Plane-wave PAW calculations in the DFT code, on periodic amorphous cells of about 72 metal atoms, which a learned potential quenched and r²SCAN relaxed. The other methods are single points there, and the nuclei are at rest. Each value is from six to eight cells, which the methods share, so they can agree on a difference that is only the cells' scatter. Cells that began to crystallise were dropped, and r²SCAN aged the rest by keeping the lower forms that passing defects set off. Real films are sputtered or grown, and not quenched. A metal atom is bonded to each O within 2.65 Å for In, 2.4 for Ga and 2.5 for Zn."], "members": [{"member": "In:Ga:Zn = 2:0:1, cooled at 30 K/ps", "note": "r²SCAN's standard error over 8 cells is 0.02.", "r²SCAN": 5.47}, {"member": "In:Ga:Zn = 5:1:3, cooled at 10 K/ps", "note": "r²SCAN's standard error over 6 cells is 0.03.", "r²SCAN": 5.53}, {"member": "In:Ga:Zn = 3:1:2, cooled at 10 K/ps", "note": "r²SCAN's standard error over 7 cells is 0.05.", "r²SCAN": 5.48}, {"member": "In:Ga:Zn = 4:2:3, cooled at 10 K/ps", "note": "r²SCAN's standard error over 6 cells is 0.04.", "r²SCAN": 5.42}, {"member": "In:Ga:Zn = 1:1:1, cooled at 10 K/ps", "note": "r²SCAN's standard error over 8 cells is 0.04.", "r²SCAN": 5.47}, {"member": "In:Ga:Zn = 1:3:2, cooled at 10 K/ps", "note": "r²SCAN's standard error over 8 cells is 0.07.", "r²SCAN": 5.41}]}, {"quantity": "mean number of bonds of Zn", "methods_and_checks": ["Plane-wave PAW calculations in the DFT code, on periodic amorphous cells of about 72 metal atoms, which a learned potential quenched and r²SCAN relaxed. The other methods are single points there, and the nuclei are at rest. Each value is from six to eight cells, which the methods share, so they can agree on a difference that is only the cells' scatter. Cells that began to crystallise were dropped, and r²SCAN aged the rest by keeping the lower forms that passing defects set off. Real films are sputtered or grown, and not quenched. A metal atom is bonded to each O within 2.65 Å for In, 2.4 for Ga and 2.5 for Zn."], "members": [{"member": "In:Ga:Zn = 2:0:1, cooled at 30 K/ps", "note": "r²SCAN's standard error over 8 cells is 0.04.", "r²SCAN": 4.23}, {"member": "In:Ga:Zn = 5:1:3, cooled at 10 K/ps", "note": "r²SCAN's standard error over 6 cells is 0.03.", "r²SCAN": 4.24}, {"member": "In:Ga:Zn = 3:1:2, cooled at 10 K/ps", "note": "r²SCAN's standard error over 7 cells is 0.04.", "r²SCAN": 4.22}, {"member": "In:Ga:Zn = 4:2:3, cooled at 10 K/ps", "note": "r²SCAN's standard error over 6 cells is 0.03.", "r²SCAN": 4.18}, {"member": "In:Ga:Zn = 1:1:1, cooled at 10 K/ps", "note": "r²SCAN's standard error over 8 cells is 0.06.", "r²SCAN": 4.27}, {"member": "In:Ga:Zn = 1:3:2, cooled at 10 K/ps", "note": "r²SCAN's standard error over 8 cells is 0.04.", "r²SCAN": 4.19}, {"member": "In:Ga:Zn = 0:2:1, cooled at 10 K/ps", "note": "r²SCAN's standard error over 8 cells is 0.05.", "r²SCAN": 4.12}]}, {"quantity": "mean number of bonds of O", "methods_and_checks": ["Plane-wave PAW calculations in the DFT code, on periodic amorphous cells of about 72 metal atoms, which a learned potential quenched and r²SCAN relaxed. The other methods are single points there, and the nuclei are at rest. Each value is from six to eight cells, which the methods share, so they can agree on a difference that is only the cells' scatter. Cells that began to crystallise were dropped, and r²SCAN aged the rest by keeping the lower forms that passing defects set off. Real films are sputtered or grown, and not quenched. A metal atom is bonded to each O within 2.65 Å for In, 2.4 for Ga and 2.5 for Zn."], "members": [{"member": "In:Ga:Zn = 2:0:1, cooled at 30 K/ps", "note": "r²SCAN's standard error over 8 cells is 0.008.", "r²SCAN": 3.79}, {"member": "In:Ga:Zn = 5:1:3, cooled at 10 K/ps", "note": "r²SCAN's standard error over 6 cells is 0.01.", "r²SCAN": 3.72}, {"member": "In:Ga:Zn = 3:1:2, cooled at 10 K/ps", "note": "r²SCAN's standard error over 7 cells is 0.03.", "r²SCAN": 3.65}, {"member": "In:Ga:Zn = 4:2:3, cooled at 10 K/ps", "note": "r²SCAN's standard error over 6 cells is 0.02.", "r²SCAN": 3.57}, {"member": "In:Ga:Zn = 1:1:1, cooled at 10 K/ps", "note": "r²SCAN's standard error over 8 cells is 0.03.", "r²SCAN": 3.52}, {"member": "In:Ga:Zn = 1:3:2, cooled at 10 K/ps", "note": "r²SCAN's standard error over 8 cells is 0.02.", "r²SCAN": 3.31}, {"member": "In:Ga:Zn = 0:2:1, cooled at 10 K/ps", "note": "r²SCAN's standard error over 8 cells is 0.02.", "r²SCAN": 3.15}]}, {"quantity": "mean Ga–O bond, in Å", "methods_and_checks": ["Plane-wave PAW calculations in the DFT code, on periodic amorphous cells of about 72 metal atoms, which a learned potential quenched and r²SCAN relaxed. The other methods are single points there, and the nuclei are at rest. Each value is from six to eight cells, which the methods share, so they can agree on a difference that is only the cells' scatter. Cells that began to crystallise were dropped, and r²SCAN aged the rest by keeping the lower forms that passing defects set off. Real films are sputtered or grown, and not quenched. A metal atom is bonded to each O within 2.65 Å for In, 2.4 for Ga and 2.5 for Zn."], "members": [{"member": "In:Ga:Zn = 5:1:3, cooled at 10 K/ps", "note": "r²SCAN's standard error over 6 cells is 0.01.", "r²SCAN": 1.882}, {"member": "In:Ga:Zn = 3:1:2, cooled at 10 K/ps", "note": "r²SCAN's standard error over 7 cells is 0.006.", "r²SCAN": 1.888}, {"member": "In:Ga:Zn = 4:2:3, cooled at 10 K/ps", "note": "r²SCAN's standard error over 6 cells is 0.004.", "r²SCAN": 1.888}, {"member": "In:Ga:Zn = 1:1:1, cooled at 10 K/ps", "note": "r²SCAN's standard error over 8 cells is 0.005.", "r²SCAN": 1.89}, {"member": "In:Ga:Zn = 1:3:2, cooled at 10 K/ps", "note": "r²SCAN's standard error over 8 cells is 0.003.", "r²SCAN": 1.879}, {"member": "In:Ga:Zn = 0:2:1, cooled at 10 K/ps", "note": "r²SCAN's standard error over 8 cells is 0.002.", "r²SCAN": 1.879}]}, {"quantity": "mean number of bonds of Ga", "methods_and_checks": ["Plane-wave PAW calculations in the DFT code, on periodic amorphous cells of about 72 metal atoms, which a learned potential quenched and r²SCAN relaxed. The other methods are single points there, and the nuclei are at rest. Each value is from six to eight cells, which the methods share, so they can agree on a difference that is only the cells' scatter. Cells that began to crystallise were dropped, and r²SCAN aged the rest by keeping the lower forms that passing defects set off. Real films are sputtered or grown, and not quenched. A metal atom is bonded to each O within 2.65 Å for In, 2.4 for Ga and 2.5 for Zn."], "members": [{"member": "In:Ga:Zn = 5:1:3, cooled at 10 K/ps", "note": "r²SCAN's standard error over 6 cells is 0.1.", "r²SCAN": 4.27}, {"member": "In:Ga:Zn = 3:1:2, cooled at 10 K/ps", "note": "r²SCAN's standard error over 7 cells is 0.05.", "r²SCAN": 4.3}, {"member": "In:Ga:Zn = 4:2:3, cooled at 10 K/ps", "note": "r²SCAN's standard error over 6 cells is 0.05.", "r²SCAN": 4.31}, {"member": "In:Ga:Zn = 1:1:1, cooled at 10 K/ps", "note": "r²SCAN's standard error over 8 cells is 0.06.", "r²SCAN": 4.34}, {"member": "In:Ga:Zn = 1:3:2, cooled at 10 K/ps", "note": "r²SCAN's standard error over 8 cells is 0.03.", "r²SCAN": 4.24}, {"member": "In:Ga:Zn = 0:2:1, cooled at 10 K/ps", "note": "r²SCAN's standard error over 8 cells is 0.02.", "r²SCAN": 4.24}]}]}